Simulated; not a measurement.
{"fragment": "Si2Cl6", "formula": "Si2Cl6", "covered_by": "CH3O*, 10 in the cell, or 6.5 a nm²", "face": "TaSi₂(10-12)", "about": "Part of a network of reactions for the thermal atomic layer deposition of TaSi2 on itself. The slab was cut from the crystal at rev-vdW-DF2's lattice (a = 4.800, c = 6.586 Å), and is 7.6 Å thick, with its lowest 52% of atoms held and Si outermost. In rev-vdW-DF2 it had the lowest surface energy of 24 endings of 6 low-index faces that aren't polar, each in its smallest cell, at chemical potentials midway between those of the film's equilibria with its two neighbouring solids. In rev-vdW-DF2's tests of this slab with Cl, CO and an adatom, a finer k-mesh than the energies' moved an energy of adsorption by up to 0.009 eV (0.6%), a wider cell (where the site was the same) by 0.01 eV (0.7%), and more held layers by 0.06 eV (3.8%), where the percentages are of those energies' mean size.", "method": "Plane-wave PAW DFT in our DFT code. rev-vdW-DF2 made the structures and vibrations, from starts that learned potentials proposed, and r²SCAN+rVV10, optB88-vdW and RPBE are single points on those structures. optB88-vdW is close kin to rev-vdW-DF2, so their agreement shows little. RPBE has no dispersion, so it binds large fragments too weakly, to the slab and to each other. A star marks what is adsorbed. Energies are electronic, with no zero-point energy unless they say so. PET-MAD ran with D3 dispersion. The slab is Ta27Si60, with its lowest 45 atoms held, in a cell of 1.53 nm² by 30 Å, with a dipole correction. Its k-mesh is 2×2 shifted for structures and 3×3 shifted for energies, which are extrapolated from a Gaussian smearing of 0.2 eV. Each energy had a search for lower electronic states. rev-vdW-DF2's also tested for a magnet, and the other methods have spin only where it found one. In a bond or a structure the slab's atoms are marked (s) and the layer's (l), and z is from the slab's highest atom under the layer alone. Atoms count as bonded within 1.22 times the sum of their covalent radii plus 0.1 Å, and hollows of different stacking aren't told apart. Wavenumbers are with the slab held still, so by the reduced mass the stretch of a bond to one of its atoms is too low, by up to about half where that atom is much the lighter. The layer is held still too, so the stretch of a heavy atom's bond to one of its light atoms can be several times too low. The layer's copies are spectators, and whatever the equation names is added to them. Every structure has that same count, which stay whole on the slab but are arranged anew, and its energy is taken against the layer alone, as its own search arranged it, which needn't be the lowest way. What is added can squeeze the spectators into the rest of a small cell, which can cost more than on a wide face at this coverage. Only a metal atom that is added, bare or in a complex, may bond to spectators, and not if one of its ligands is their like. Any other bond to one counts as another species, and so as another step. Whether such a layer would form, or last at a process's temperature, isn't tested here.", "the_layer_alone_in_rev-vdW-DF2": {"copies_by_their_bonds": {"O to 1 Si and 1 Ta": 6, "O to 1 Si": 4}}, "known_errors": ["Against 9 binding energies of H, O and small molecules on Ru, Rh and Ir, derived from measurements, the mean absolute error was 0.33 eV (29% of the mean size) in rev-vdW-DF2, 0.49 (43%) in r²SCAN+rVV10, 0.33 (29%) in optB88-vdW and 0.29 (25%) in RPBE. In rev-vdW-DF2, all of them were too strong. RPBE's error is mostly that of NH₃ and two alkanes, which it binds too weakly or not at all. In rev-vdW-DF2, 7 differences between them of over 0.2 eV (0.61 on average) were 25% off, and 100% had the right sign. So rev-vdW-DF2 missed our pass mark (0.2 eV and 25%, with differences under 50% off and 85% right in sign). Trends between faces are barely tested. No measured case had a halogen, a precursor or a large ligand, or was on Mo or a compound.", "That check is of clean faces. Among spectators only two values were checked, water's binding among O on Ru and CO's barrier to burning among O on Rh (with 0.44 of a layer, against the measured 0.5), and the mean absolute error was 0.18 eV (20% of the mean size) in rev-vdW-DF2, 0.33 (37%) in r²SCAN+rVV10, 0.18 (21%) in optB88-vdW and 0.27 (30%) in RPBE. These are too few for a pass.", "A lower arrangement may exist. A fragment that is no step's reactant has seldom had such a start.", "Of 161 random states and tops on covered faces, a search twice as long from another seed found one lower by over 0.1 eV for 29 (18%), by 1.12 eV at most, and only a higher one for 25. It found one for 1 of the 2 that had none.", "In 14 random cases with no spin in the narrower cells, VASP's r²SCAN+rVV10 gave the saddles' heights over their two ends within 0.008 eV of this program's on average (1.0% of their mean size), and 0.04 eV at worst."], "search": "The learned potential PET-MAD relaxed 56 starts, and then 32 changes to the lowest. The starts brought the free molecule down onto the layer or into a hole in it, or took its poses from the clean face, so a lower form may lie behind a barrier. Some were set aside, as one of the slab's atoms left its site (2 starts). Another learned potential relaxed the lowest again. DFT relaxed 5 of the proposed structures.", "reaction": "Si2Cl6(g) → Si2Cl6*", "its_energy_eV": {"covered": {"rev-vdW-DF2": -0.39, "r²SCAN+rVV10": -0.41, "optB88-vdW": -0.58, "RPBE": 0.26, "range": "0.84 eV, 205% of their mean size (0.19 eV without RPBE)", "signs": "differ, but only by RPBE's"}, "clean": {"rev-vdW-DF2": -0.52, "r²SCAN+rVV10": -0.54, "optB88-vdW": -0.67, "RPBE": 0.42}}, "rise_from_the_clean_face_eV": {"rev-vdW-DF2": 0.13, "r²SCAN+rVV10": 0.13, "optB88-vdW": 0.09, "RPBE": -0.16, "range": "0.29 eV, 227% of their mean size (0.04 eV without RPBE)", "signs": "differ, but only by RPBE's"}, "in_rev-vdW-DF2": {"bonded": "it lies clear of the slab", "bonded_on_the_clean_face": "no bond to the slab", "bonds_to_the_slab_Å": "none, and the nearest contact is 5.22 Å", "own_bonds_Å": {"Cl1–Si2": 2.05, "Si2–Cl3": 2.05, "Si2–Cl4": 2.05, "Si2–Si5": 2.34, "Si5–Cl6": 2.04, "Si5–Cl7": 2.05, "Si5–Cl8": 2.05}, "bader_charge_e": 0.0, "bader_charges_e": {"Cl1": -0.71, "Si2": 2.15, "Cl3": -0.72, "Cl4": -0.72, "Si5": 2.15, "Cl6": -0.71, "Cl7": -0.72, "Cl8": -0.72}, "work_function_eV": {"the_layer_alone": 3.16, "with_it": 3.23}, "wavenumbers_cm-1": "4 18 20 22 27 31 37 64 65 116 117 124 165 166 198 199 229 332 434 563 567 574 585 594", "to_the_nearest_spectators_Å": ["Cl1–H(l) 2.88", "Cl6–H(l) 3.00", "Cl6–H(l) 3.07"], "structure_Å": "Cl1 0.00 0.00 4.40; Si2 -1.06 -0.52 6.07; Cl3 0.07 -0.14 7.74; Cl4 -2.79 0.57 6.15; Si5 -1.59 -2.80 6.00; Cl6 -3.11 -3.10 4.66; Cl7 -2.18 -3.43 7.86; Cl8 0.06 -3.88 5.40; H(l) -0.99 -1.60 2.23; H(l) -4.18 -5.36 3.01; H(l) -4.75 -0.79 3.47"}, "run_times": ["a search for a fragment's layers with the learned potential PET-MAD (197 atoms): 11,168 s on 16 vCPUs (AMD EPYC).", "anneals by molecular dynamics, and relaxations with a learned potential, and not DFT (137 atoms): 53 s on one shared H100.", "relaxations with a learned potential, and not DFT, 2 runs (137 to 145 atoms): 2 to 3 s each on one shared H100.", "rev-vdW-DF2 relaxation of a slab in our DFT code, 9 runs (137 to 145 atoms): 429 to 1,324 s each on 16 vCPUs (AMD EPYC, Intel Xeon).", "rev-vdW-DF2 single point on a slab in our DFT code, with a search for lower electronic states, 4 runs (137 to 145 atoms): 79 to 627 s each on 16 vCPUs (AMD EPYC, Intel Xeon).", "a search for a fragment's poses with the learned potential PET-MAD (95 atoms): 950 s on 16 vCPUs (AMD EPYC).", "a search for a fragment's poses among spectators with the learned potential PET-MAD (145 atoms): 1,186 s on 16 vCPUs (Intel Xeon).", "r²SCAN+rVV10 single point on a slab in our DFT code, with a search for lower electronic states, 2 runs (137 to 145 atoms): 454 to 496 s each on 16 vCPUs (Intel Xeon).", "optB88-vdW single point on a slab in our DFT code, with a search for lower electronic states, 2 runs (137 to 145 atoms): 104 to 200 s each on 16 vCPUs (AMD EPYC, Intel Xeon).", "RPBE single point on a slab in our DFT code, with a search for lower electronic states, 2 runs (137 to 145 atoms): 55 to 84 s each on 16 vCPUs (AMD EPYC).", "rev-vdW-DF2 force constants of an adsorbate by finite differences in our DFT code, 2 runs (145 atoms): 951 to 1,362 s each on 16 vCPUs (Intel Xeon)."]}